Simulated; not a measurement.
{"series": "dissociative adsorption, as the site changes (reaction: SbH₃(g) → SbH₂* + H*; crystal: Ge; face: (001)-2×1; cover of the other sites: none)", "what_changes": "the site", "about": "These values are gathered from the members' own records, and the series may have further members that aren't given here. A pair of members is compared in the methods that have both. The methods disagree on it if two put it in opposite orders, each by more than any stated margin, and it's otherwise too close to tell if one is within that margin. Signs are counted likewise. A percentage is null where the mean size is within the margin. Agreement between methods doesn't show that they're right.", "quantities": [{"quantity": "the barrier from the lowest earlier minimum on the surface to the saddle, in eV", "methods_and_checks": ["Plane-wave PAW DFT on slabs in the DFT code, with no zero-point terms. A learned potential proposed the structures, r²SCAN+rVV10 converged them, and any other method is a single point on those. This sort of step missed our check against measurements. Against 3 measured activation energies of hydrides' and HCl's sticking on Si(001) and Ge(001), with zero-point terms added and the lowest of our mechanisms for each, r²SCAN+rVV10 was off by 0.33 eV on average (98% of their mean size), and too low in each. On the same structures the error was 0.26 eV (77%) in HSE06-D3(BJ), 0.21 eV (62%) in rev-vdW-DF2, 0.19 eV (57%) in RPBE. An apparent activation energy of sticking is only a rough measure of the saddle's energy from the gas. RPBE has no dispersion term, so can put a state that dispersion binds, as it does a large adsorbed molecule, far too high. The methods' agreement is therefore also counted without it."], "members": [{"member": "at neighbouring atoms of two dimers in one row (bare Ge and bare Ge)", "note": "Its own record lists a doubt.", "r²SCAN+rVV10": 0.32, "HSE06-D3(BJ)": 0.38, "rev-vdW-DF2": 0.35, "RPBE": 0.38}, {"member": "at the two atoms of one dimer (bare Ge and bare Ge)", "note": "Its own record lists a doubt.", "r²SCAN+rVV10": 0.61, "HSE06-D3(BJ)": 0.69, "rev-vdW-DF2": 0.62, "RPBE": 0.61}], "agreement": {"margin": 0.03, "all methods but RPBE": {"on_each_member's_sign": {"agree": 2, "disagree": 0}, "on_each_pair's_order": {"agree": 1, "disagree": 0}}, "all methods": {"on_each_member's_sign": {"agree": 2, "disagree": 0}, "on_each_pair's_order": {"agree": 1, "disagree": 0}}, "HSE06-D3(BJ) against r²SCAN+rVV10": {"on_each_member's_sign": {"agree": 2, "disagree": 0}, "on_each_pair's_order": {"agree": 1, "disagree": 0}, "mean_difference": 0.07, "mean_absolute_difference_as_percent_of_the_mean_size": 15.1, "mean_absolute_difference_in_changes_between_members_as_percent_of_their_mean_size": 6.9}, "rev-vdW-DF2 against r²SCAN+rVV10": {"on_each_member's_sign": {"agree": 2, "disagree": 0}, "on_each_pair's_order": {"agree": 1, "disagree": 0}, "mean_difference": 0.02, "mean_absolute_difference_as_percent_of_the_mean_size": 4.3, "mean_absolute_difference_in_changes_between_members_as_percent_of_their_mean_size": 6.9}, "RPBE against r²SCAN+rVV10": {"on_each_member's_sign": {"agree": 2, "disagree": 0}, "on_each_pair's_order": {"agree": 1, "disagree": 0}, "mean_difference": 0.03, "mean_absolute_difference_as_percent_of_the_mean_size": 6.5, "mean_absolute_difference_in_changes_between_members_as_percent_of_their_mean_size": 20.7}}}, {"quantity": "the largest rise on the whole way from the reactants to the products, any desorption included, in eV", "methods_and_checks": ["Plane-wave PAW DFT on slabs in the DFT code, with no zero-point terms. A learned potential proposed the structures, r²SCAN+rVV10 converged them, and any other method is a single point on those. This sort of step missed our check against measurements. Against 3 measured activation energies of hydrides' and HCl's sticking on Si(001) and Ge(001), with zero-point terms added and the lowest of our mechanisms for each, r²SCAN+rVV10 was off by 0.33 eV on average (98% of their mean size), and too low in each. On the same structures the error was 0.26 eV (77%) in HSE06-D3(BJ), 0.21 eV (62%) in rev-vdW-DF2, 0.19 eV (57%) in RPBE. An apparent activation energy of sticking is only a rough measure of the saddle's energy from the gas. RPBE has no dispersion term, so can put a state that dispersion binds, as it does a large adsorbed molecule, far too high. The methods' agreement is therefore also counted without it."], "members": [{"member": "at neighbouring atoms of two dimers in one row (bare Ge and bare Ge)", "note": "Its own record lists a doubt.", "r²SCAN+rVV10": 0.32, "HSE06-D3(BJ)": 0.38, "rev-vdW-DF2": 0.35, "RPBE": 0.38}, {"member": "at the two atoms of one dimer (bare Ge and bare Ge)", "note": "Its own record lists a doubt.", "r²SCAN+rVV10": 0.61, "HSE06-D3(BJ)": 0.69, "rev-vdW-DF2": 0.62, "RPBE": 0.61}], "agreement": {"margin": 0.03, "all methods but RPBE": {"on_each_member's_sign": {"agree": 2, "disagree": 0}, "on_each_pair's_order": {"agree": 1, "disagree": 0}}, "all methods": {"on_each_member's_sign": {"agree": 2, "disagree": 0}, "on_each_pair's_order": {"agree": 1, "disagree": 0}}, "HSE06-D3(BJ) against r²SCAN+rVV10": {"on_each_member's_sign": {"agree": 2, "disagree": 0}, "on_each_pair's_order": {"agree": 1, "disagree": 0}, "mean_difference": 0.07, "mean_absolute_difference_as_percent_of_the_mean_size": 15.1, "mean_absolute_difference_in_changes_between_members_as_percent_of_their_mean_size": 6.9}, "rev-vdW-DF2 against r²SCAN+rVV10": {"on_each_member's_sign": {"agree": 2, "disagree": 0}, "on_each_pair's_order": {"agree": 1, "disagree": 0}, "mean_difference": 0.02, "mean_absolute_difference_as_percent_of_the_mean_size": 4.3, "mean_absolute_difference_in_changes_between_members_as_percent_of_their_mean_size": 6.9}, "RPBE against r²SCAN+rVV10": {"on_each_member's_sign": {"agree": 2, "disagree": 0}, "on_each_pair's_order": {"agree": 1, "disagree": 0}, "mean_difference": 0.03, "mean_absolute_difference_as_percent_of_the_mean_size": 6.5, "mean_absolute_difference_in_changes_between_members_as_percent_of_their_mean_size": 20.7}}}, {"quantity": "the saddle's energy from the gas, in eV", "methods_and_checks": ["Plane-wave PAW DFT on slabs in the DFT code, with no zero-point terms. A learned potential proposed the structures, r²SCAN+rVV10 converged them, and any other method is a single point on those. This sort of step missed our check against measurements. Against 3 measured activation energies of hydrides' and HCl's sticking on Si(001) and Ge(001), with zero-point terms added and the lowest of our mechanisms for each, r²SCAN+rVV10 was off by 0.33 eV on average (98% of their mean size), and too low in each. On the same structures the error was 0.26 eV (77%) in HSE06-D3(BJ), 0.21 eV (62%) in rev-vdW-DF2, 0.19 eV (57%) in RPBE. An apparent activation energy of sticking is only a rough measure of the saddle's energy from the gas. RPBE has no dispersion term, so can put a state that dispersion binds, as it does a large adsorbed molecule, far too high. The methods' agreement is therefore also counted without it."], "members": [{"member": "at neighbouring atoms of two dimers in one row (bare Ge and bare Ge)", "note": "Its own record lists a doubt.", "r²SCAN+rVV10": -0.51, "HSE06-D3(BJ)": -0.66, "rev-vdW-DF2": -0.29, "RPBE": 0.2}, {"member": "at the two atoms of one dimer (bare Ge and bare Ge)", "note": "Its own record lists a doubt.", "r²SCAN+rVV10": -0.22, "HSE06-D3(BJ)": -0.33, "rev-vdW-DF2": -0.01, "RPBE": 0.42}], "agreement": {"margin": 0.03, "all methods but RPBE": {"on_each_member's_sign": {"agree": 1, "disagree": 0, "too_close_to_tell": 1}, "on_each_pair's_order": {"agree": 1, "disagree": 0}}, "all methods": {"on_each_member's_sign": {"agree": 0, "disagree": 2}, "on_each_pair's_order": {"agree": 1, "disagree": 0}}, "HSE06-D3(BJ) against r²SCAN+rVV10": {"on_each_member's_sign": {"agree": 2, "disagree": 0}, "on_each_pair's_order": {"agree": 1, "disagree": 0}, "mean_difference": -0.13, "mean_absolute_difference_as_percent_of_the_mean_size": 35.6, "mean_absolute_difference_in_changes_between_members_as_percent_of_their_mean_size": 13.8}, "rev-vdW-DF2 against r²SCAN+rVV10": {"on_each_member's_sign": {"agree": 1, "disagree": 0, "too_close_to_tell": 1}, "on_each_pair's_order": {"agree": 1, "disagree": 0}, "mean_difference": 0.215, "mean_absolute_difference_as_percent_of_the_mean_size": 58.9, "mean_absolute_difference_in_changes_between_members_as_percent_of_their_mean_size": 3.4}, "RPBE against r²SCAN+rVV10": {"on_each_member's_sign": {"agree": 0, "disagree": 2}, "on_each_pair's_order": {"agree": 1, "disagree": 0}, "mean_difference": 0.675, "mean_absolute_difference_as_percent_of_the_mean_size": 184.9, "mean_absolute_difference_in_changes_between_members_as_percent_of_their_mean_size": 24.1}}}, {"quantity": "the adsorption energy, in eV", "methods_and_checks": ["Plane-wave PAW DFT on slabs in the DFT code, with no zero-point terms. A learned potential proposed the structures, r²SCAN+rVV10 converged them, and any other method is a single point on those. This sort of step missed our check against measurements. Against 3 measured activation energies of hydrides' and HCl's sticking on Si(001) and Ge(001), with zero-point terms added and the lowest of our mechanisms for each, r²SCAN+rVV10 was off by 0.33 eV on average (98% of their mean size), and too low in each. On the same structures the error was 0.26 eV (77%) in HSE06-D3(BJ), 0.21 eV (62%) in rev-vdW-DF2, 0.19 eV (57%) in RPBE. An apparent activation energy of sticking is only a rough measure of the saddle's energy from the gas. RPBE has no dispersion term, so can put a state that dispersion binds, as it does a large adsorbed molecule, far too high. The methods' agreement is therefore also counted without it."], "members": [{"member": "at neighbouring atoms of two dimers in one row (bare Ge and bare Ge)", "note": "Its own record lists a doubt.", "r²SCAN+rVV10": -0.83, "HSE06-D3(BJ)": -1.03, "rev-vdW-DF2": -0.64, "RPBE": -0.18}, {"member": "at the two atoms of one dimer (bare Ge and bare Ge)", "note": "Its own record lists a doubt.", "r²SCAN+rVV10": -0.82, "HSE06-D3(BJ)": -1.01, "rev-vdW-DF2": -0.63, "RPBE": -0.19}], "agreement": {"margin": 0.03, "all methods but RPBE": {"on_each_member's_sign": {"agree": 2, "disagree": 0}, "on_each_pair's_order": {"agree": 0, "disagree": 0, "too_close_to_tell": 1}}, "all methods": {"on_each_member's_sign": {"agree": 2, "disagree": 0}, "on_each_pair's_order": {"agree": 0, "disagree": 0, "too_close_to_tell": 1}}, "HSE06-D3(BJ) against r²SCAN+rVV10": {"on_each_member's_sign": {"agree": 2, "disagree": 0}, "on_each_pair's_order": {"agree": 0, "disagree": 0, "too_close_to_tell": 1}, "mean_difference": -0.195, "mean_absolute_difference_as_percent_of_the_mean_size": 23.6, "mean_absolute_difference_in_changes_between_members_as_percent_of_their_mean_size": null}, "rev-vdW-DF2 against r²SCAN+rVV10": {"on_each_member's_sign": {"agree": 2, "disagree": 0}, "on_each_pair's_order": {"agree": 0, "disagree": 0, "too_close_to_tell": 1}, "mean_difference": 0.19, "mean_absolute_difference_as_percent_of_the_mean_size": 23.0, "mean_absolute_difference_in_changes_between_members_as_percent_of_their_mean_size": null}, "RPBE against r²SCAN+rVV10": {"on_each_member's_sign": {"agree": 2, "disagree": 0}, "on_each_pair's_order": {"agree": 0, "disagree": 0, "too_close_to_tell": 1}, "mean_difference": 0.64, "mean_absolute_difference_as_percent_of_the_mean_size": 77.6, "mean_absolute_difference_in_changes_between_members_as_percent_of_their_mean_size": null}}}, {"quantity": "the reaction energy, in eV", "methods_and_checks": ["Plane-wave PAW DFT on slabs in the DFT code, with no zero-point terms. A learned potential proposed the structures, r²SCAN+rVV10 converged them, and any other method is a single point on those. This sort of step missed our check against measurements. Against 3 measured activation energies of hydrides' and HCl's sticking on Si(001) and Ge(001), with zero-point terms added and the lowest of our mechanisms for each, r²SCAN+rVV10 was off by 0.33 eV on average (98% of their mean size), and too low in each. On the same structures the error was 0.26 eV (77%) in HSE06-D3(BJ), 0.21 eV (62%) in rev-vdW-DF2, 0.19 eV (57%) in RPBE. An apparent activation energy of sticking is only a rough measure of the saddle's energy from the gas. RPBE has no dispersion term, so can put a state that dispersion binds, as it does a large adsorbed molecule, far too high. The methods' agreement is therefore also counted without it."], "members": [{"member": "at neighbouring atoms of two dimers in one row (bare Ge and bare Ge)", "note": "Its own record lists a doubt.", "r²SCAN+rVV10": -1.75, "HSE06-D3(BJ)": -1.85, "rev-vdW-DF2": -1.4, "RPBE": -0.94}, {"member": "at the two atoms of one dimer (bare Ge and bare Ge)", "note": "Its own record lists a doubt.", "r²SCAN+rVV10": -1.97, "HSE06-D3(BJ)": -2.09, "rev-vdW-DF2": -1.59, "RPBE": -1.16}], "agreement": {"margin": 0.03, "all methods but RPBE": {"on_each_member's_sign": {"agree": 2, "disagree": 0}, "on_each_pair's_order": {"agree": 1, "disagree": 0}}, "all methods": {"on_each_member's_sign": {"agree": 2, "disagree": 0}, "on_each_pair's_order": {"agree": 1, "disagree": 0}}, "HSE06-D3(BJ) against r²SCAN+rVV10": {"on_each_member's_sign": {"agree": 2, "disagree": 0}, "on_each_pair's_order": {"agree": 1, "disagree": 0}, "mean_difference": -0.11, "mean_absolute_difference_as_percent_of_the_mean_size": 5.9, "mean_absolute_difference_in_changes_between_members_as_percent_of_their_mean_size": 9.1}, "rev-vdW-DF2 against r²SCAN+rVV10": {"on_each_member's_sign": {"agree": 2, "disagree": 0}, "on_each_pair's_order": {"agree": 1, "disagree": 0}, "mean_difference": 0.365, "mean_absolute_difference_as_percent_of_the_mean_size": 19.6, "mean_absolute_difference_in_changes_between_members_as_percent_of_their_mean_size": 13.6}, "RPBE against r²SCAN+rVV10": {"on_each_member's_sign": {"agree": 2, "disagree": 0}, "on_each_pair's_order": {"agree": 1, "disagree": 0}, "mean_difference": 0.81, "mean_absolute_difference_as_percent_of_the_mean_size": 43.5, "mean_absolute_difference_in_changes_between_members_as_percent_of_their_mean_size": 0.0}}}]}